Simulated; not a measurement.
{"formula": "MgI2·8H2O", "space_group": "Cmce", "property": "orbital make-up of the electronic states", "method": {"name": "r²SCAN+rVV10, with Löwdin's projections of the states", "program": "our DFT code", "known_error": "In our tests on 61 crystals, our DFT code and VASP agreed within 0.05 eV on a centre and 1 point on a share nine times in ten, but another choice of orbitals often changes a share by 10 to 60% of itself, and typically moves a centre by 0.1 eV, or by 0.3 for an early metal's d and 0.7 for a metal's p."}, "notes": ["Our DFT code projects the states on free atoms' orbitals, made orthogonal by Löwdin's method, and our own script averages over energy, so counts and shares are approximate.", "A shell's centre is the mean energy of the middle 80% of its filled states, over all its element's atoms, and its marks are the means around their 10% and 90% points. Its count includes its share of the bonds, so a formally empty shell has one too.", "What a shell has below the lowest energy that is counted, as in the 2s bands of N, O and F, is left out, so its count can be short.", "Energies are from the valence-band top, and states are counted down to −12 eV. A shell may have gaps between its marks, so its centre is a mean and needn't be a level. Weight in a distant band can pull a mark far out, and the centre too.", "The shares of the highest filled and the lowest empty state are means over any states that are degenerate with them. Those within 0.3 eV can differ, since a flatter band nearby can outweigh that state.", "These states are calculated without spin–orbit coupling, which would split I 5p.", "The remaining notes are on the crystal's structure and ground state.", "In a crystal of molecules, the gap in r²SCAN+rVV10 was typically 35 to 45% narrower than by G₀W₀ in our tests.", "With spin–orbit coupling a gap in r²SCAN+rVV10 is usually too narrow, so it needn't be nearer the real one than the gap without."], "caution": "Some of these results are doubtful; see the notes after them.", "structure": {"cell": {"a": 8.232, "b": 16.072, "c": 9.373}, "sites": [["Mg", "4a", 0, 0, 0], ["O", "8d", 0.2514, 0, 0], ["O", "8e", 0.25, 0.1524, 0.25], ["O", "8f", 0, 0.0437, 0.205], ["O", "8f", 0, 0.1182, 0.9211], ["H", "8f", 0, 0.1307, 0.8193], ["H", "8f", 0, 0.1717, 0.9698], ["H", "16g", 0.0939, 0.0791, 0.226], ["H", "16g", 0.1788, 0.0461, 0.5276], ["H", "16g", 0.2218, 0.1885, 0.3292], ["I", "8f", 0, 0.1801, 0.5637]], "relaxed_in": "r²SCAN+rVV10", "starting_structure": "a calculated one from the Materials Project"}, "values": {"filled_shells": {"O 2p": {"electrons_per_atom": 5.1, "centre_eV": -4.68, "lower_mark_eV": -8.1, "upper_mark_eV": -2.1}, "H 1s": {"electrons_per_atom": 0.4, "centre_eV": -7.56, "lower_mark_eV": -8.5, "upper_mark_eV": -3.8}, "I 5p": {"electrons_per_atom": 5.6, "centre_eV": -0.46, "lower_mark_eV": -0.9, "upper_mark_eV": -0.2}}, "shares_within_0.3_eV_of_the_valence_band_top_percent": {"I 5p": 94, "O 2p": 4, "H 1s": 1, "the rest": 1}, "shares_within_0.3_eV_of_the_conduction_band_bottom_percent": {"H 1s": 56, "O 2p": 3, "I 5p": 1, "the rest": 40}, "shares_of_the_highest_filled_state_percent": {"I 5p": 97, "O 2p": 2, "H 1s": 1}, "shares_of_the_lowest_empty_state_percent": {"H 1s": 56, "O 2p": 2, "the rest": 42}}, "ground_state": {"method": "r²SCAN+rVV10", "program": "our DFT code", "energy_above_hull_meV_per_atom": 3, "magnetic_order": "none"}, "notes_on_the_results": {"notes": ["The rest of the states lies in shells that aren't named, such as most elements' outer s, or in no orbital, as between the atoms. At the conduction-band bottom it is so large that the named shells are a poor description. Most metals' empty p shells aren't projected on, so their neighbours' counts and shares take in part of that weight."]}, "run_times": {"this_property": ["Our DFT code, r²SCAN+rVV10 single point with density of states (54 atoms, 48 k-points, 384-point k-mesh for the density of states): 64 s on 16 vCPUs (AMD EPYC)."]}}